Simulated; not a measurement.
{"formula": "Y3Mg3Pt2Cu", "space_group": "P-62m", "property": "plasma frequency and Fermi velocity", "method": {"name": "r²SCAN", "program": "The DFT code and BoltzTraP2 26.3.1", "known_error": "In our tests on 28 metals, its plasma frequencies missed the measured ones by 13% in the median and were mostly too high, most of all in the magnets Fe and FeSn, at 1.7 and 2.6 times the measured."}, "notes": ["BoltzTraP2 interpolated the bands from 612 irreducible k-points. The sums over the Fermi surface are at 300 K, without spin–orbit coupling. The plasma frequency is Drude's, unscreened. All electrons are taken to have one mean free path λ, which isn't calculated. Correlations that make electrons heavier are left out."], "structure": {"cell": {"a": 7.457, "c": 3.956}, "sites": [["Y", "3f", 0.4161, 0, 0], ["Mg", "3g", 0.7569, 0, 0.5], ["Pt", "2d", "1/3", "2/3", 0.5], ["Cu", "1a", 0, 0, 0]], "relaxed_in": "r²SCAN", "starting_structure": "a calculated one from the Open Quantum Materials Database"}, "values": {"plasma_frequency_eV": 3.75, "rms_fermi_velocity_1e5_m_per_s": 3.96, "resistivity_times_mean_free_path_1e-16_ohm_m2": 15.3, "lowest_plasma_frequency_eV": 2.96, "highest_plasma_frequency_eV": 4.98, "resistivity_times_mean_free_path_along_best_axis_1e-16_ohm_m2": 8.62, "resistivity_times_mean_free_path_along_worst_axis_1e-16_ohm_m2": 25.0}, "ground_state": {"method": "r²SCAN", "program": "dft", "energy_above_hull_meV_per_atom": 0, "magnetic_order": "none"}, "notes_on_the_results": {"notes": ["The plasma frequency is 2.96 eV in the ab plane and 4.98 along c, with a root mean square of 3.75. On their own k-mesh, these sums have 0.73 states per eV and atom at the Fermi level.", "The resistivity times λ is 25.0 × 10⁻¹⁶ Ω m² in the ab plane and 8.62 along c, with a harmonic mean of 15.3."]}, "run_times": {"this_property": ["r²SCAN single point with band energies, 2 runs (9 atoms, 270 k-points): 30 s (bands at 56 k-points) and 42 s (bands at 108 k-points) on 4 vCPUs (AMD EPYC).", "r²SCAN single point with band energies, 5 runs (9 atoms, 270 k-points): from 16 s (bands at 240 k-points) to 30 s (bands at 612 k-points) on 16 vCPUs (AMD EPYC), summing to 1.8 min.", "BoltzTraP2, band interpolation and Boltzmann transport, 4 runs (9 atoms): from 6 s (6 bands, 56 irreducible k-points) to 9 s (7 bands, 612 irreducible k-points) on 4 vCPUs, summing to 28 s.", "Together these used 35 vCPU-minutes."]}}